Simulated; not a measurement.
{"formula": "LaTiNbO6", "space_group": "C2", "property": "effective masses", "method": {"name": "r²SCAN without spin–orbit coupling or phonons, as the bare bands' conductivity masses, averaged over each edge's carriers at 300 K", "program": "The DFT code and BoltzTraP2 26.3.1"}, "notes": ["A carrier's mass is the harmonic mean over directions.", "The distance to the next band is the least at one k-point, among the states within 0.1 eV of the edge.", "Coordinates of k are in the reciprocal axes of the conventional cell.", "The remaining notes are on the crystal's structure and ground state.", "In a wide-gap oxide of Ti, V, Nb, Ta, Mo or W, the gap in r²SCAN is typically 0 to 15% below the measured edge of absorption, by our tests."], "caution": "Some of these results are doubtful; see the notes after them.", "structure": {"cell": {"a": 11.191, "b": 8.858, "c": 5.273, "beta": 115.06}, "sites": [["La", "2a", 0, 0, 0], ["La", "2b", 0, 0.3796, 0.5], ["Ti", "4c", 0.236, 0.6059, 0.2023], ["Nb", "4c", 0.2304, 0.77, 0.6955], ["O", "4c", 0.1411, 0.6063, 0.7931], ["O", "4c", 0.1406, 0.1498, 0.4041], ["O", "4c", 0.141, 0.2279, 0.9029], ["O", "4c", 0.1406, 0.7678, 0.2865], ["O", "4c", 0.1404, 0.9343, 0.7724], ["O", "4c", 0.1462, 0.4467, 0.2785]], "relaxed_in": "r²SCAN", "starting_structure": "a calculated one from the Materials Project"}, "values": {"electron_mass_mₑ": 5.8, "electron_masses_by_direction_mₑ": {"at 2° from c": 3.5, "at 2° from the normal to the bc plane": 8.1, "along b": 8.8}, "electron_density_of_states_mass_mₑ": 7.7, "effective_density_of_conduction_states_at_300_K_per_cm3": 5.3e+20, "conduction_bottom_at": "zone-boundary point k = (0.5, 0.5, −0.5)", "distance_to_the_next_conduction_band_eV": 0.0, "hole_mass_mₑ": 4.4, "hole_masses_by_direction_mₑ": {"at 7° from c": 2.9, "at 7° from the normal to the bc plane": 5.4, "along b": 6.5}, "hole_density_of_states_mass_mₑ": 5.5, "effective_density_of_valence_states_at_300_K_per_cm3": 3.2e+20, "valence_top_at": "near k = (0, 0.61, 0)", "distance_to_the_next_valence_band_eV": 0.02}, "ground_state": {"method": "r²SCAN", "program": "dft", "energy_above_hull_meV_per_atom": 14, "magnetic_order": "none"}, "notes_on_the_results": {"notes": ["The remaining notes are on the crystal's structure and ground state.", "The crystal lies 14 meV per atom above another structure of this formula, one from the Materials Project in space group Pna2_1."], "on_the_method": {"known_error": "We have no test on bands as narrow as its electrons' and holes', whose masses depend strongly on the functional, and whose real carriers often hop as small polarons."}}, "run_times": {"this_property": ["r²SCAN single point with band energies, 4 runs (18 atoms, 45 k-points): from 11 s (bands at 78 k-points) to 37 s (bands at 320 k-points) on 16 vCPUs (AMD EPYC), summing to 1.9 min.", "r²SCAN single point with band energies, 2 runs (18 atoms, 45 k-points): 13 s (bands at 1 k-point) and 24 s (bands at 37 k-points) on 4 vCPUs (AMD EPYC).", "BoltzTraP2, band interpolation and Boltzmann transport (18 atoms, 10 bands, 367 irreducible k-points): 10 s on 4 vCPUs (AMD EPYC).", "Together these used 34 vCPU-minutes."]}}